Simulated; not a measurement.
{"step": "Zr(MeCp)2(CH3)* → Zr(MeCp)(CH3)* + (MeCp)*", "abbreviations": {"MeCp": "methylcyclopentadienyl, C6H7"}, "face": "ZrSi₂(021)", "about": "Part of a network of reactions for the thermal atomic layer deposition of ZrSi2 on itself. The slab was cut from the crystal at rev-vdW-DF2's lattice (a = 3.698, b = 14.789, c = 3.674 Å), and is 8.9 Å thick, with its lowest 56% of atoms held and Si outermost. In rev-vdW-DF2 it had the lowest surface energy, by only 2.8%, of 36 endings of 9 low-index faces that aren't polar, each in its smallest cell, at chemical potentials midway between those of the film's equilibria with its two neighbouring solids. In rev-vdW-DF2's tests of this slab with Cl, CO and an adatom, a finer k-mesh than the energies' moved an energy of adsorption by up to 0.02 eV (1.3%), a wider cell (where the site was the same) by 0.03 eV (2.3%), and more held layers by 0.10 eV (7.1%), where the percentages are of those energies' mean size. By rev-vdW-DF2's static energies this ending would take up more Si even at the film's Si-poor limit, so a lone fragment here binds to a face that would probably be partly covered.", "method": "Plane-wave PAW DFT in our DFT code. rev-vdW-DF2 made the structures and vibrations, from starts that learned potentials proposed, and r²SCAN+rVV10, optB88-vdW and RPBE are single points on those structures. optB88-vdW is close kin to rev-vdW-DF2, so their agreement shows little, and RPBE has no dispersion, so it binds large fragments too weakly. A star marks what is adsorbed. Each fragment is alone in its cell on a clean face, where a film that grows is crowded and rough. Energies are electronic, with no zero-point energy unless they say so. The slab is Zr30Si60, with its lowest 50 atoms held, in a cell of 1.53 nm² by 27.5 Å, with a dipole correction. Its k-mesh is 2×2 shifted for structures and 2×2 shifted for energies, which are extrapolated from a Gaussian smearing of 0.2 eV. Each energy had a search for lower electronic states. rev-vdW-DF2's also tested for a magnet, and the other methods have spin only where it found one. Wavenumbers are with the slab held still, so by the reduced mass the stretch of a bond to one of its atoms is too low, by up to about half where that atom is much the lighter. Reactants and products are each at their lowest found, and apart, from runs that aren't among those timed here. Atoms count as bonded within 1.22 times the sum of their covalent radii plus 0.1 Å, and hollows of different stacking aren't told apart.", "search": "The learned potential PET-MAD began 32 scans, and refined the lowest, which it also tried at 24 other places. Another learned potential climbed from 32 copies of the lowest tops. DFT tried 3 of the lowest paths, and a lower one may exist. Moves between sites and conformers are taken to be faster than the step. One calculator jumped between all these structures, which is the likely cause of any warning on its trajectory's energy.", "known_errors": ["Against 15 barriers of small molecules on Ru, Rh, Ir and NiAl, derived from measurements (three are those of functionals that match molecular beams, one of them RPBE), the mean absolute error was 0.41 eV (46% of the mean size) in rev-vdW-DF2, 0.50 (55%) in r²SCAN+rVV10, 0.35 (39%) in optB88-vdW and 0.16 (18%) in RPBE. On average rev-vdW-DF2 put the 7 from the gas 0.56 eV (77%) too low, the 5 splittings on the surface 0.29 eV (31%) too low and the 3 recombinations 0.28 eV (22%) too high. In rev-vdW-DF2, 29 differences between them of over 0.2 eV (0.87 on average) were 58% off, and 86% had the right sign. So rev-vdW-DF2 missed our pass mark (0.2 eV and 25%, with differences under 50% off and 85% right in sign). RPBE met it. Trends between faces are barely tested. No measured case had a halogen, a precursor or a large ligand, or was on Mo or a silicide.", "In all 26 whole reactions that were checked against tabulated enthalpies (of metal halides, carbonyls and RuO₄), all four methods put the way from the gaseous precursor to the film too far uphill, by a mean 1.6 to 1.9 eV a molecule (47% to 57% of the mean size). Their spread doesn't show this error, and how it's shared among the steps is unknown.", "A random 162 steps were searched again on PET-MAD alone, about three times as hard and from another seed. In rev-vdW-DF2 its top was over 0.1 eV lower (about 14% of a typical barrier) in 24, and that much higher in 11. Only 10 of the lower ones were converged saddles that lead to the products, and those were at most 0.5 eV lower.", "As a test of the program alone, VASP made r²SCAN+rVV10 single points on the same structures for 1099 steps of smaller fragments without spin. Its barriers differed from our DFT code's by a mean 0.004 eV (0.6% of their mean size), and by at most 0.03."], "outcome": "The top is a saddle that was converged on DFT's forces, with a negative curvature along its mode. DFT relaxations from its two sides gave the structures before and after it. Those could stop at 0.05 eV/Å, so either may be a shelf and no true minimum. It's the highest point of a path of several stages, not all of which DFT followed.", "top_above_the_reactants_eV": {"rev-vdW-DF2": 0.94, "r²SCAN+rVV10": 1.04, "optB88-vdW": 0.93, "RPBE": 0.79, "range": "0.25 eV, 27% of their mean size (0.11 eV without RPBE)"}, "reaction_energy_eV": {"rev-vdW-DF2": -0.37, "r²SCAN+rVV10": -0.33, "optB88-vdW": -0.31, "RPBE": -0.31, "range": "0.06 eV, 18% of their mean size (0.06 eV without RPBE)", "signs": "agree"}, "rates": {"about": "By transition-state theory, at kT/h over the highest in free energy of the top and the two sides, with no tunnelling, diffusion or count of equivalent paths. Where two fragments meet, a constant is per site, and is to be multiplied by both coverages. The adsorbate's atoms vibrate harmonically on a rigid slab, with imaginary modes and those under 50 cm⁻¹ raised to that, which understates the entropy of what is loosely bound.", "°C": [200, 300, 400], "forward": {"rev-vdW-DF2_zero_point_change_to_the_top_eV": -0.09, "rev-vdW-DF2_prefactor_over_the_top_at_300_°C_per_s": "3.2e+13", "log10_rate_constant_per_s": {"rev-vdW-DF2": [4.4, 6.1, 7.3], "r²SCAN+rVV10": [3.4, 5.2, 6.5], "optB88-vdW": [4.6, 6.2, 7.3], "RPBE": [6.0, 7.4, 8.3], "range": [2.6, 2.2, 1.8], "range_without_RPBE": [1.2, 1.0, 0.8]}}, "backward": {"rev-vdW-DF2_zero_point_change_to_the_top_eV": -0.03, "rev-vdW-DF2_prefactor_over_the_top_at_300_°C_per_s": "1.1e+13", "log10_rate_constant_per_s": {"rev-vdW-DF2": [-0.7, 1.8, 3.5], "r²SCAN+rVV10": [-1.2, 1.3, 3.0], "optB88-vdW": [0.1, 2.4, 4.0], "RPBE": [1.6, 3.6, 5.1], "range": [2.8, 2.3, 2.1], "range_without_RPBE": [1.3, 1.1, 1.0]}}}, "in_rev-vdW-DF2": {"apart": {"Zr(MeCp)2(CH3)*": "Zr to 2 Si; C to 1 Si and 1 Zr", "Zr(MeCp)(CH3)*": "Zr to 3 Si and 3 Zr; C to 1 Zr; H to 1 Zr", "(MeCp)*": "C to 1 Zr; C to 1 Si"}, "along_the_path": {"before": {"eV_against_the_top_on_the_structures_mesh": -0.33, "parting_Zr1–C28_Å": 2.84, "bonded": "Zr to 2 Si and 2 Zr; C to 1 Si and 1 Zr; C to 1 Si"}, "top": {"eV_against_the_top_on_the_structures_mesh": 0.0, "parting_Zr1–C28_Å": 3.7, "bonded": "Zr to 2 Si and 2 Zr; C to 1 Si (×2)"}, "after": {"eV_against_the_top_on_the_structures_mesh": -0.62, "parting_Zr1–C28_Å": 5.23, "bonded": "Zr to 3 Si and 1 Zr; C to 1 Si and 1 Zr; H to 1 Zr; C to 1 Si"}}, "at_the_top": {"bonds_to_the_slab_Å": {"Zr1–Si(s)": [2.65, 2.69], "Zr1–Zr(s)": [3.1, 3.8], "C2–Si(s)": [1.99], "C26–Si(s)": [2.05]}, "own_bonds_Å": {"Zr1–C2": 2.59, "Zr1–H3": 2.25, "Zr1–C10": 2.5, "C6–C10": 1.5, "Zr1–C11": 2.48, "C10–C11": 1.43, "Zr1–C13": 2.52, "C11–C13": 1.43, "Zr1–C15": 2.54, "C13–C15": 1.42, "Zr1–C17": 2.52, "C10–C17": 1.43, "C15–C17": 1.42, "C19–C23": 1.49, "C23–C24": 1.38, "C24–C26": 1.47, "C26–C28": 1.47, "C23–C30": 1.45, "C28–C30": 1.37}, "bader_charge_e": -0.33, "bader_charges_e": {"Zr1": 1.45, "C2": -0.77, "C6": 0.03, "C10": -0.13, "C11": -0.19, "C13": -0.15, "C15": -0.14, "C17": -0.17, "C19": 0.02, "C23": -0.02, "C24": -0.1, "C26": -0.46, "C28": -0.08, "C30": -0.06}, "work_function_eV": {"clean": 4.93, "with_it": 3.94}, "d_band_centre_of_the_bonded_atoms_when_clean_eV": 1.28, "largest_move_of_a_slab_atom_Å": 0.25, "wavenumbers_cm-1": "38i 43 49 57 62 68 88 106 116 117 124 149 159 161 186 208 222 275 287 289 308 326 334 344 448 571 591 600 610 614 620 668 695 721 761 774 783 801 823 833 855 866 876 913 917 953 965 976 995 1013 1013 1019 1035 1055 1059 1196 1198 1218 1226 1230 1256 1325 1333 1346 1359 1366 1380 1391 1421 1424 1428 1433 1433 1450 1467 1533 2641 2748 2916 2931 2953 2966 2974 2979 3003 3006 3084 3096 3109 3120 3123 3133 3145", "structure_Å": "Zr1 0.00 0.00 1.47; C2 1.21 2.26 1.11; H3 0.59 2.10 2.04; H4 1.12 3.37 1.06; H5 2.25 1.99 1.34; C6 2.62 0.46 3.79; H7 3.34 0.32 2.97; H8 2.43 1.54 3.89; H9 3.11 0.12 4.72; C10 1.36 -0.31 3.55; C11 0.04 0.05 3.95; H12 -0.24 0.97 4.47; C13 -0.85 -1.02 3.62; H14 -1.91 -1.07 3.82; C15 -0.08 -2.04 2.99; H16 -0.46 -2.98 2.61; C17 1.27 -1.60 2.94; H18 2.11 -2.16 2.52; C19 -2.95 5.42 2.79; H20 -1.99 5.70 2.33; H21 -2.86 5.59 3.87; H22 -3.72 6.11 2.40; C23 -3.30 4.00 2.51; C24 -4.51 3.50 2.05; H25 -5.40 4.09 1.85; C26 -4.45 2.03 2.00; H27 -5.30 1.50 2.45; C28 -3.11 1.70 2.53; H29 -2.76 0.68 2.68; C30 -2.44 2.87 2.79; H31 -1.43 2.96 3.18; Zr(s) 0.63 -1.14 -1.34; Zr(s) -2.18 1.38 -1.32; Si(s) 0.54 1.58 -0.64; Si(s) -2.00 -1.13 0.14; Si(s) -4.70 1.25 0.12"}}, "notes": ["Whatever has over nine atoms other than H is in a wider cell than the rest. Each energy is taken against its own cell's clean slab.", "Past the top further bonds part, to give Zr(MeCp)* + (MeCp)* + CH3*, so the path doesn't end at the equation's products, and any backward rate follows only from detailed balance."], "run_times": ["a search for a fragment's poses with the learned potential PET-MAD (121 atoms): 1,077 s on 16 vCPUs (AMD EPYC).", "a search for a step's saddles with the learned potential PET-MAD (121 atoms): 2,971 s on 16 vCPUs (AMD EPYC).", "rev-vdW-DF2 search for a saddle and its ends in our DFT code, with the learned potential PET-MAD choosing the steps, 2 runs (121 atoms): 1,439 to 2,556 s each on 16 vCPUs (AMD EPYC, Intel Xeon).", "rev-vdW-DF2 relaxation of a slab in our DFT code (90 atoms): 52 s on 16 vCPUs (AMD EPYC).", "rev-vdW-DF2 single point on a slab in our DFT code, with a search for lower electronic states, 3 runs (90 to 121 atoms): 38 to 266 s each on 16 vCPUs (AMD EPYC, Intel Xeon).", "r²SCAN+rVV10 single point on a slab in our DFT code, with a search for lower electronic states, 2 runs (90 to 121 atoms): 129 to 286 s each on 16 vCPUs (AMD EPYC, Intel Xeon).", "optB88-vdW single point on a slab in our DFT code, with a search for lower electronic states, 2 runs (90 to 121 atoms): 42 to 51 s each on 16 vCPUs (AMD EPYC, Intel Xeon).", "RPBE single point on a slab in our DFT code, with a search for lower electronic states, 2 runs (90 to 121 atoms): 39 to 55 s each on 16 vCPUs (AMD EPYC, Intel Xeon).", "searches for saddles and their ends with a learned potential, and not DFT (121 atoms): 36 s on one shared H100.", "rev-vdW-DF2 force constants of an adsorbate by finite differences in our DFT code, 6 runs (121 atoms): 716 to 2,196 s each on 16 vCPUs (AMD EPYC, Intel Xeon)."]}